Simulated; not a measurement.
{"formula": "Rh2Pd2Pt", "space_group": "Cmcm", "property": "electric field gradients and quadrupole couplings", "method": {"name": "r²SCAN", "program": "our DFT code", "known_error": "These runs use's own PAW data, which differ from the ground state's."}, "notes": ["The gradients are for atoms at rest. Vzz is the tensor's principal value of largest size. A coupling is the size of eQVzz/h, for the isotope's tabulated quadrupole moment Q (Stone, IAEA, INDC(NDS)-0833, 2021). A site's number counts its element's sites in the structure's order.", "Spin–orbit coupling is left out, which can move the gradients at and beside Pt. In our tests it moved some heavy elements' by next to nothing, and Bi's in Bi₂Se₃ by over half.", "We haven't compared a gradient at Pt with measurement, so the known error doesn't cover it."], "values": {"sites": {"Rh1": {"Vzz_1e21_V_per_m2": 0.68, "asymmetry": 0.03}, "Rh2": {"Vzz_1e21_V_per_m2": -0.6, "asymmetry": 0.18}, "Pd1": {"Vzz_1e21_V_per_m2": 0.7, "asymmetry": 0.05, "isotope": "105Pd", "quadrupole_coupling_size_MHz": 11.1, "highest_NQR_line_MHz": 3.34}, "Pd2": {"Vzz_1e21_V_per_m2": 0.73, "asymmetry": 0.13, "isotope": "105Pd", "quadrupole_coupling_size_MHz": 11.6, "highest_NQR_line_MHz": 3.48}, "Pt": {"Vzz_1e21_V_per_m2": -1.21, "asymmetry": 0.09, "Vzz_axis": "along b"}}}, "structure": {"cell": {"a": 3.864, "b": 19.467, "c": 3.858}, "sites": [["Rh", "4c", 0, 0.1548, 0.25], ["Rh", "4c", 0, 0.7502, 0.25], ["Pd", "4c", 0, 0.5517, 0.25], ["Pd", "4c", 0, 0.9479, 0.25], ["Pt", "4c", 0, 0.3465, 0.25]], "relaxed_in": "r²SCAN", "starting_structure": "a calculated one from the Alexandria database"}, "ground_state": {"method": "r²SCAN", "program": "our DFT code", "energy_above_hull_meV_per_atom": 17, "magnetic_order": "none"}, "notes_on_the_results": {"notes": ["By Löwdin's projections in our DFT code, Pt's d orbitals hold 8.87 electrons, and dxy + dx²−y² − (dxz + dyz)/2 − dz² is −0.02, with z along the axis of Vzz. These counts move charge from anions to cations, so they compare only between sites with like neighbours, and to about 0.03 electron. A positive imbalance makes Vzz more positive, but uneven p orbitals, which aren't counted, often outweigh it.", "The gradient at Pd1, Pd2 and Pt is what is left of large parts that cancel. In our repeats of gradients over 0.3 × 10²¹ V/m² that passed our other checks, our DFT code's and VASP's sizes differed by over a quarter at 3 of 36 sites of Pd.", "At Rh1, Rh2, Pd1 and Pd2, a coarser mesh of k-points may change the gradient by up to a quarter, or by 0.04 × 10²¹ V/m² where it is small."]}, "run_times": {"this_property": ["Our DFT code, r²SCAN single point with electric field gradients (10 atoms, 2,700 k-points): 50 s on 16 vCPUs (Intel Xeon).", "Our DFT code, r²SCAN single point with electric field gradients on a coarser k-mesh as a check (10 atoms, 1,512 k-points): 2.0 min on 4 vCPUs (Intel Xeon).", "Our DFT code, r²SCAN single point (10 atoms, 640 k-points): 53 s on 4 vCPUs (AMD EPYC).", "Together these used 25 vCPU-minutes."]}}